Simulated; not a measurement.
{"formula": "Ga3Al2P3S3", "space_group": "Pmm2", "property": "point defect", "of": {"defect": "interstitial H"}, "method": {"name": "r²SCAN supercell at one k-point, searched from several starting structures in PBEsol, corrected for its size, and set against HSE06's band edges", "program": "VASP 6.6.1, with our DFT code for the band edges and the permittivity, and pydefect 0.10.1 for the correction", "known_error": "Hydrogen's levels were 0.07 eV from measured ones on average in eight semiconductors; formation energies were 0.5 eV off for Schottky and Frenkel pairs, nearly all in halides, and a like calculation of neutral oxygen vacancies was 0.8 eV off."}, "notes": ["Charges from +1 to −1 were calculated, in a supercell of 66 atoms whose images lie 10.8 Å apart. There, at one mean-value k-point, away from Γ, VASP relaxed 13 defect structures with PBEsol, and then, with r²SCAN, the best at each charge that the defect held. A relaxation stops, often at its first step in the second functional, once it is predicted to gain under 4 meV more in the first or 8 meV in the second, and that gain is counted. One that runs out of steps may have up to 50 meV left. The size correction (after Kumagai and Oba) uses a static permittivity of 8.6 to 10.1 by axis.", "Only its likeliest places were calculated, so a lower one may have been missed. Only the nearest neighbours are listed, so longer bonds may be left out. HSE06 often makes so wide a gap too narrow, by a few tenths of an eV or, in the widest, by over 2 eV, so levels may lie further from one edge or both than is given, and one just inside the true gap may be missed. The edges' error also passes into the formation energies of charged states, and of those with a shallow or localised carrier.", "The remaining notes are on the crystal's structure and ground state.", "The gap in r²SCAN is typically 20 to 30% too narrow, by our tests."], "values": {"host_band_gap_eV": 2.67, "stable_charges": [1, -1], "transition_levels": [{"charges": "+1/-1", "above_valence_band_eV": 1.8, "below_conduction_band_eV": 0.87}], "formation_energy_with_fermi_level_at_valence_band_top_eV": {"+1": -0.3, "-1": 3.29}, "formation_energy_with_fermi_level_in_mid_gap_eV": 1.04, "growth_for_these_energies": {"favours_the_defect": "most", "chemical_potentials_from_elements_at_0_K_eV": {"H": -0.71}, "in_equilibrium_with": ["H₂ gas at 1000 K and 1 bar"]}}, "structure": {"cell": {"a": 3.784, "b": 11.364, "c": 5.423}, "sites": [["Ga", "1a", 0, 0, 0], ["Ga", "2h", 0.5, 0.1678, 0.492], ["Al", "2g", 0, 0.344, 0.9824], ["P", "1c", 0.5, 0, 0.7445], ["P", "2g", 0, 0.1737, 0.2393], ["S", "1b", 0, 0.5, 0.2175], ["S", "2h", 0.5, 0.3362, 0.7348]], "relaxed_in": "r²SCAN", "starting_structure": "a calculated one, made by putting other elements into a structure from the Materials Project or the Crystallography Open Database and relaxing it with the learned potential PET-OMat"}, "ground_state": {"method": "r²SCAN", "program": "our DFT code", "energy_above_hull_meV_per_atom": 37, "magnetic_order": "none"}, "notes_on_the_results": {"notes": ["Aligned by the mean electrostatic potential, HSE06's valence-band top lies 0.35 eV below r²SCAN's, and its conduction-band bottom 0.11 eV above r²SCAN's, whose gap is 2.21 eV with the supercell's settings. Unless it is said below, a deep level stays put while those edges move, so its depth changes by that edge's shift.", "The level (+1/−1) takes more than one electron at once (negative U), and there the charge 0 lies 0.80 eV higher by a hydrogen-like estimate.", "At a charge of +1, it has 1 S at 1.41 Å. At a charge of −1, it has 2 Al at 1.72 Å.", "H₂ is taken as no richer than at 1000 K and 1 bar, and all else is at 0 K. Steam and hydrogen's other gaseous compounds are counted only as solids at 0 K, so in a crystal that hydrogen reduces easily the true formation energy is higher. With the Fermi level less than 0.30 eV above the valence-band top its energy is below zero, so it would form until it had pushed the Fermi level back."]}, "run_times": {"this_property": ["Our DFT code, r²SCAN single point (11 atoms, 40 k-points): 10 s on 4 vCPUs (Intel Xeon).", "Our DFT code, HSE06 single point with band energies (11 atoms, 36 k-points, bands at 4 k-points): 73 s on 16 vCPUs (Intel Xeon).", "Our DFT code, r²SCAN single point with band energies (11 atoms, 96 k-points, bands at 4 k-points): 18 s on 4 vCPUs (Intel Xeon).", "Our DFT code, r²SCAN DFPT Γ-point phonons, permittivity and Born charges with their ground state (11 atoms, 64 k-points, further k-points of its own for the field's response): 59 s on 16 vCPUs (Intel Xeon).", "pydefect, finite-size charge corrections, 16 runs: 2 to 3 s each on 4 vCPUs (AMD EPYC), summing to 39 s.", "Its runs, timed or not, include those on the perfect crystal, and any on an element, but not those behind its hull of competing phases."]}}